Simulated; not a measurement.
{"formula": "Sc2Hf3N4", "space_group": "P-3m1", "property": "surface energy and work function", "of": {"face": "(1 0 -1 0)", "termination": "ScHfN, with HfN2 at 0.92 Å beneath it as cut"}, "method": {"name": "r²SCAN on a slab", "program": "dft", "known_error": "In our r²SCAN tests, work functions were 0.2 eV too low on average and up to 0.7 (37 faces of 16 crystals), and five elements' mean surface energies within 21% of measurement; compounds' are untested."}, "notes": ["The surface stress is rough: in our test on one face of a metal, it went from 0.8 to 1.9 N/m with the mesh and the thickness.", "The slab is bare and stoichiometric. A learned potential (PET-OMat) chose its cut and starting positions, from which r²SCAN relaxed it. A reconstruction may have been missed, and no other thickness was tried.", "The values leave out spin–orbit coupling."], "structure": {"cell": {"a": 3.199, "c": 12.966}, "sites": [["Sc", "2d", "1/3", "2/3", 0.2038], ["Hf", "1a", 0, 0, 0], ["Hf", "2d", "1/3", "2/3", 0.5992], ["N", "2c", 0, 0, 0.3006], ["N", "2d", "1/3", "2/3", 0.9038]], "relaxed_in": "r²SCAN", "starting_structure": "a calculated one from the Alexandria database", "slab": {"atoms": 36, "thickness_A": 11.1, "surface_cell": {"a": 3.2, "b": 12.97, "gamma": 90.0}}}, "values": {"surface_energy_J_per_m2": 2.81, "work_function_eV": 3.76, "tensile_surface_stress_averaged_over_directions_N_per_m": 0.2, "outer_atoms_move_out_from_slab_middle_A": {"Sc": -0.2, "Hf": -0.15, "N": -0.26}}, "ground_state": {"method": "r²SCAN", "program": "dft", "energy_above_hull_meV_per_atom": 11, "magnetic_order": "none"}, "notes_on_the_results": {"notes": ["The cut breaks 19.3 Hf–Hf (3.17 to 3.20 Å), 14.5 Sc–Hf (3.15 to 3.22 Å), 14.5 Sc–N (2.23 to 2.31 Å), 9.6 Hf–N (2.23 to 2.26 Å) and 9.6 Sc–Sc (3.20 Å) bonds per nm², for the two new faces together."]}, "run_times": {"this_property": ["The learned potential PET-OMat, first guess at the structure, which DFT may not use (9 atoms): 13 s on 4 vCPUs (Intel Xeon).", "The learned potential PET-OMat, screening and relaxations of candidate slabs, 3 runs (at most 112 atoms): from 24 s (1 face) to 2.2 min (15 faces) on 16 vCPUs, summing to 4.2 min.", "r²SCAN relaxation in a fixed cell, 2 runs (36 k-points, cell with vacuum): 62 s (36 atoms, 7 steps) and 85 s (45 atoms, 6 steps) on 16 vCPUs (AMD EPYC).", "r²SCAN single point (45 atoms, 68 k-points, cell with vacuum): 5 s on one H100 GPU.", "r²SCAN single point, 2 runs: 41 s (36 atoms, 85 k-points, cell with vacuum) and 42 s (9 atoms, 2,040 k-points) on 16 vCPUs (AMD EPYC).", "r²SCAN single point (9 atoms, 1,904 k-points): 1.7 min on 16 vCPUs (Intel Xeon).", "r²SCAN single point, 2 runs (9 atoms): 13 s (289 k-points, cell with vacuum) and 19 s (1,445 k-points) on 4 vCPUs.", "r²SCAN relaxation in a fixed cell (9 atoms, 144 k-points, cell with vacuum, 5 steps): 11 s on 4 vCPUs (Intel Xeon 6975P-C).", "Together these used 2.7 vCPU-hours and 5 s of an H100.", "These runs were for 3 cuts of its faces together."]}}